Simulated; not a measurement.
{"formula": "NaMnP", "space_group": "P4/nmm", "property": "electric field gradients and quadrupole couplings", "method": {"name": "r²SCAN", "program": "dft", "known_error": "In our tests on 74 crystals, none a known magnet or with a U, 83 quadrupole couplings lay typically 10% from the measured ones, but small ones can be far off, and in four salts with nearly degenerate d orbitals Fe's Mössbauer splittings were mostly 1.6 to 3 times too large."}, "notes": ["The gradients are for atoms at rest. Vzz is the tensor's principal value of largest size. A coupling is the size of eQVzz/h, for the isotope's tabulated quadrupole moment Q (Stone, IAEA, INDC(NDS)-0833, 2021).", "The gradients are those of the magnetic state, whose order, uneven filling of the orbitals or slight distortion can give a site a gradient or an asymmetry that the structure's symmetry forbids. Where it makes a site's atoms differ, the largest is given. An NQR line leaves out the hyperfine field of that order, which would split it.", "The remaining notes are on the crystal's structure and ground state.", "r²SCAN can choose the wrong magnetic order, or give one to a crystal that really has none."], "caution": "The crystal's structure or ground state is in some doubt; see the notes after the results.", "structure": {"origin_choice": 2, "cell": {"a": 4.056, "c": 6.827}, "sites": [["Na", "2c", 0.25, 0.25, 0.3593], ["Mn", "2a", 0.75, 0.25, 0], ["P", "2c", 0.25, 0.25, 0.7962]], "relaxed_in": "r²SCAN", "starting_structure": "a calculated one from the Materials Project"}, "values": {"sites": {"Na": {"Vzz_1e21_V_per_m2": -0.41, "asymmetry": 0.0, "Vzz_axis": "along c (towards a neighbouring P)", "isotope": "23Na", "quadrupole_coupling_size_MHz": 1.04, "highest_NQR_line_MHz": 0.518}, "Mn": {"Vzz_1e21_V_per_m2": 2.56, "asymmetry": 0.0, "isotope": "55Mn", "quadrupole_coupling_size_MHz": 20.4, "highest_NQR_line_MHz": 6.12}, "P": {"Vzz_1e21_V_per_m2": -0.81, "asymmetry": 0.0}}}, "ground_state": {"method": "r²SCAN", "program": "dft", "energy_above_hull_meV_per_atom": 0, "magnetic_order": "antiferromagnetic"}, "notes_on_the_results": {"notes": ["The remaining notes are on the crystal's structure and ground state.", "Without a U, the gap in r²SCAN of a compound with moments on an open d shell can be several times too narrow."]}, "run_times": {"this_property": ["r²SCAN single point with electric field gradients (6 atoms, 392 k-points, spin-polarised): 23 s on 4 vCPUs (AMD EPYC)."]}}